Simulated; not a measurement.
{"formula": "Li3Y3ZrO8", "space_group": "C222", "property": "effective masses", "method": {"name": "r²SCAN without spin–orbit coupling or phonons, as the bare bands' conductivity masses, averaged over each edge's carriers at 300 K", "program": "The DFT code and BoltzTraP2 26.3.1", "known_error": "We have no test on bands as narrow as its holes', whose masses depend strongly on the functional, and whose real carriers often hop as small polarons, while in our tests the electrons' masses of 12 semiconductors were 8% off HSE06's."}, "notes": ["A carrier's mass is the harmonic mean over directions.", "The distance to the next band is the least at one k-point, among the states within 0.1 eV of the edge.", "The remaining notes are on the crystal's structure and ground state.", "The gap in r²SCAN is typically 20 to 30% too narrow, by our tests."], "values": {"electron_mass_mₑ": 0.84, "electron_masses_by_direction_mₑ": {"along c": 0.62, "along a": 0.69, "along b": 1.9}, "electron_density_of_states_mass_mₑ": 0.93, "effective_density_of_conduction_states_at_300_K_per_cm3": 2.2e+19, "conduction_bottom_at": "Γ", "distance_to_the_next_conduction_band_eV": 0.1, "hole_mass_mₑ": 3.4, "hole_masses_by_direction_mₑ": {"along c": 2.3, "along a": 3.3, "along b": 7.3}, "hole_density_of_states_mass_mₑ": 4.4, "effective_density_of_valence_states_at_300_K_per_cm3": 2.3e+20, "valence_top_at": "Γ", "distance_to_the_next_valence_band_eV": 0.08}, "structure": {"cell": {"a": 6.171, "b": 10.579, "c": 6.069}, "sites": [["Li", "2a", 0, 0, 0], ["Li", "4k", 0.25, 0.25, 0.2413], ["Y", "2b", 0, 0.5, 0], ["Y", "4k", 0.25, 0.25, 0.7464], ["Zr", "2d", 0, 0, 0.5], ["O", "4g", 0, 0.2855, 0], ["O", "4h", 0, 0.2039, 0.5], ["O", "8l", 0.2244, 0.0308, 0.757]], "relaxed_in": "r²SCAN", "starting_structure": "a calculated one from the Materials Project"}, "ground_state": {"method": "r²SCAN", "program": "dft", "energy_above_hull_meV_per_atom": 53, "magnetic_order": "none"}, "run_times": {"this_property": ["r²SCAN single point with band energies (15 atoms, 48 k-points, bands at 58 k-points): 18 s on 4 vCPUs (Intel Xeon).", "r²SCAN single point with band energies, 4 runs (15 atoms, 48 k-points): from 17 s (bands at 258 k-points) to 38 s (bands at 273 k-points) on 16 vCPUs (Intel Xeon), summing to 95 s.", "BoltzTraP2, band interpolation and Boltzmann transport (15 atoms, 5 bands, 565 irreducible k-points): 5 s on 4 vCPUs (Intel Xeon).", "Together these used 27 vCPU-minutes."]}}